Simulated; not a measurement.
{"formula": "ScHf2Rh", "space_group": "Immm", "property": "orbital make-up of the electronic states", "method": {"name": "r²SCAN, with Löwdin's projections of the states", "program": "our DFT code", "known_error": "In our tests on 61 crystals, our DFT code and VASP agreed within 0.05 eV on a centre and 1 point on a share nine times in ten, but another choice of orbitals often changes a share by 10 to 60% of itself, and typically moves a centre by 0.1 eV, or by 0.3 for an early metal's d and 0.7 for a metal's p."}, "notes": ["Our DFT code projects the states on free atoms' orbitals, made orthogonal by Löwdin's method, and our own script averages over energy, so counts and shares are approximate.", "A shell's centre is the mean energy of the middle 80% of its filled states, over all its element's atoms, and its marks are the means around their 10% and 90% points. Its count includes its share of the bonds, so a formally empty shell has one too.", "Energies are from the Fermi level, and states are counted down to −12 eV, or −17 for Sc 3d and Hf 5d. A shell may have gaps between its marks, so its centre is a mean and needn't be a level. Weight in a distant band can pull a mark far out, and the centre too.", "Densities of states are of both spins, and are converged to about 5%, except beside narrow peaks and in dips. Those at the Fermi level are averaged over about 0.1 eV, so beside a steep edge they take in its tail.", "The rest of the states lies in shells that aren't named, such as most elements' outer s, or in no orbital, as between the atoms. Most metals' empty p shells aren't projected on, so their neighbours' counts and shares take in part of that weight.", "The d shell of Sc is wide enough to take in part of the neighbours' states, so its weight in the filled states and at the Fermi level can be too high.", "These states are calculated without spin–orbit coupling, which would split Hf 5d."], "structure": {"cell": {"a": 3.344, "b": 4.843, "c": 9.826}, "sites": [["Sc", "2a", 0, 0, 0], ["Hf", "4j", 0.5, 0, 0.2845], ["Rh", "2c", 0.5, 0.5, 0]], "relaxed_in": "r²SCAN", "starting_structure": "a calculated one from the Alexandria database"}, "values": {"filled_shells": {"Sc 3d": {"electrons_per_atom": 1.7, "centre_eV": -1.89, "lower_mark_eV": -4.0, "upper_mark_eV": -0.4}, "Hf 5d": {"electrons_per_atom": 3.1, "centre_eV": -2.04, "lower_mark_eV": -4.0, "upper_mark_eV": -0.4}, "Rh 4d": {"electrons_per_atom": 8.3, "centre_eV": -3.25, "lower_mark_eV": -4.2, "upper_mark_eV": -1.9}}, "states_at_the_fermi_level_per_eV_per_atom": 0.62, "mean_states_per_eV_per_atom_in_ranges_from_the_fermi_level": {"−1.5 to 0 eV": 0.73, "−0.3 to 0 eV": 0.61, "0 to 0.3 eV": 0.73, "0 to 1.5 eV": 1.11}, "shares_at_the_fermi_level_percent": {"Hf 5d": 51, "Sc 3d": 19, "Rh 4d": 13, "the rest": 17}, "states_at_the_fermi_level_per_eV_per_atom_of_its_element": {"Sc 3d": 0.48, "Hf 5d": 0.63, "Rh 4d": 0.32}}, "ground_state": {"method": "r²SCAN", "program": "our DFT code", "energy_above_hull_meV_per_atom": 70, "magnetic_order": "none"}, "notes_on_the_results": {"notes": ["Within 1.5 eV of the Fermi level the density of states, per eV and atom and averaged over about 0.1 eV, is highest (1.71) at +0.85 eV. Within 1.5 eV of the Fermi level it is lowest (0.57) at −1.10 eV."]}, "run_times": {"this_property": ["Our DFT code, r²SCAN single point with density of states (4 atoms, 11×11×11 k-mesh, 21×21×21 k-mesh for the density of states): 22 s on 16 vCPUs (AMD EPYC)."]}}